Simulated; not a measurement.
{"formula": "CaGa2O4", "space_group": "Pna2_1", "property": "the electronic and static permittivities, Born charges and optical vibrations at Γ", "method": {"name": "the dielectric response, starting from the crystal as relaxed in r²SCAN+D3", "program": "our DFT code", "run_in": "r²SCAN+D3", "as_run": ["Our DFT code calculated the response to a field and the vibrations at Γ by perturbation theory in r²SCAN+D3, for the relaxed crystal."], "by_quantity": ["birefringence: r²SCAN+D3, of the electrons alone, at long wavelengths; in size", "refractive index: r²SCAN+D3, of the electrons alone, at long wavelengths"], "in_general": "Perturbation theory gives the electronic permittivity and, except in most magnets, the Born charges. Where it can't take the ground state's functional, another stands in. Harmonic vibrations give the ions' part. Against measurements, r²SCAN's electronic permittivity was typically 5% off (HSE06's 2%), at worst 31% high or 66% low, and the top frequency 3%. Across 120 crystals, r²SCAN's static permittivity was typically 4% off below 20, and 21% above. Our DFT code gives the electrons' response and force constants. A repeat uses VASP. Our own scripts take slopes where runs give only forces or Berry phases, impose symmetry and sum rules, find the modes, and apply Gonze and Lee's formulas."}, "notes": ["Our DFT code calculated the response to a field and the vibrations at Γ by perturbation theory in r²SCAN+D3, for the relaxed crystal."], "values": {"electronic_permittivity": 3.3, "static_permittivity": 11.7, "refractive_index": 1.817, "birefringence": 0.044, "lowest_optical_vibration_at_Γ_in_cm⁻¹": 58, "highest_vibration_at_Γ_without_the_longitudinal_shift_in_cm⁻¹": 771, "highest_vibration_at_Γ_with_the_longitudinal_shift_in_cm⁻¹": 799}, "structure": {"cell": {"a": 10.308, "b": 7.673, "c": 9.093}, "sites": [["Ca", "4a", 0.1151, 0, 0], ["Ca", "4a", 0.1784, 0.4912, 0.0493], ["Ga", "4a", 0.0933, 0.6867, 0.6736], ["Ga", "4a", 0.1177, 0.2832, 0.675], ["Ga", "4a", 0.128, 0.6917, 0.3465], ["Ga", "4a", 0.1523, 0.2383, 0.3474], ["O", "4a", 0.0318, 0.4761, 0.6094], ["O", "4a", 0.0438, 0.2417, 0.8562], ["O", "4a", 0.0475, 0.17, 0.196], ["O", "4a", 0.0933, 0.1314, 0.518], ["O", "4a", 0.1776, 0.6608, 0.8479], ["O", "4a", 0.197, 0.4703, 0.3195], ["O", "4a", 0.2061, 0.7444, 0.5241], ["O", "4a", 0.2027, 0.7966, 0.181]], "relaxed_in": "r²SCAN+D3", "starting_structure": "a measured one from the Crystallography Open Database"}, "notes_on_the_results": {"notes": ["Electronic permittivity ε∞, with the ions held: 3.34 along a, 3.20 along b and 3.36 along c, with a mean of 3.30. Well below the gap and above the vibrations, the mean gives a refractive index of 1.817, and the birefringence is 0.044.", "Born charges in e, as means over directions, with their range over an element's sites: Ca +2.39 to +2.49, Ga +2.64 to +2.78, O −1.99 to −1.93.", "Static permittivity, with the ions free and the cell held: 10.8 along a, 12.8 along b and 11.5 along c, with a mean of 11.7. Of the 8.39 that the ions add to the mean, 1.20 comes from the vibration at 99 cm⁻¹ (kinetic energy 36% Ca, 34% O and 30% Ga). The lowest vibration that adds 0.1 or more is at 58 cm⁻¹ (55% Ga, 29% O and 16% Ca), and adds 0.28. The polar vibrations' mean frequency, weighted by what each adds and taken over inverse squares, is 134 cm⁻¹.", "Optical vibrations at Γ, without the longitudinal shift, run from 58 to 771 cm⁻¹, and number 165. The lowest one's kinetic energy is 55% Ga, 29% O and 16% Ca, and the highest one's 92% O. With the field that a long polar wave brings, the highest frequency in any direction is 799 cm⁻¹."]}, "run_times": {"this_calculation": ["Our DFT code, r²SCAN+D3 DFPT Γ-point phonons, permittivity and Born charges with their ground state (56 atoms, 3×3×3 k-mesh, further k-points of its own for the field's response): 36 min on 16 vCPUs (Intel Xeon)."]}}